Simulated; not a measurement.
{"formula": "Na5CuO2S", "space_group": "P4/mmm", "property": "Bader charges", "method": {"name": "r²SCAN, with Bader's analysis of the density", "program": "our DFT code", "known_error": "In our tests on over 100 crystals, our DFT code's and VASP's mean charges of an element differed by 0.01 e in the median, and by about 0.3 e at most, in perchlorates, where our DFT code's match a calculation with all the electrons."}, "notes": ["A Bader charge is not an oxidation state: in a salt it's usually smaller, and in an alloy it also counts how the atoms share the space.", "Our own script averages the atoms' charges, and gives any maximum of the density on a bond between two like atoms of a non-metal or metalloid to those atoms.", "The remaining notes are on the crystal's structure and ground state.", "r²SCAN puts Cu's and Ag's filled d levels too high, so such a compound's gap is typically 0.6 to 1.1 eV too narrow, and can close."], "values": {"mean_charges_e": {"Na": 0.84, "Cu": 0.29, "O": -1.42, "S": -1.66}, "mean_basin_volumes_Å3": {"Na": 9.8, "Cu": 32.2, "O": 18.8, "S": 43.9}}, "structure": {"cell": {"a": 4.519, "c": 8.097}, "sites": [["Na", "1a", 0, 0, 0], ["Na", "4i", 0, 0.5, 0.2397], ["Cu", "1b", 0, 0, 0.5], ["O", "2g", 0, 0, 0.2797], ["S", "1c", 0.5, 0.5, 0]], "relaxed_in": "r²SCAN", "starting_structure": "a measured one from the Crystallography Open Database"}, "ground_state": {"method": "r²SCAN", "program": "our DFT code", "energy_above_hull_meV_per_atom": 0, "magnetic_order": "none"}, "run_times": {"this_property": ["Our DFT code, r²SCAN single point with Bader charges (9 atoms, 216 k-points): 7 s on 4 vCPUs (AMD EPYC)."]}}